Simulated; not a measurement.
{"formula": "HoPt2Si", "space_group": "Pnma", "property": "orbital make-up of the electronic states", "method": {"name": "r²SCAN, with Löwdin's projections of the states", "program": "our DFT code", "known_error": "In our tests on 61 crystals, our DFT code and VASP agreed within 0.05 eV on a centre and 1 point on a share nine times in ten, but another choice of orbitals often changes a share by 10 to 60% of itself, and typically moves a centre by 0.1 eV, or by 0.3 for an early metal's d and 0.7 for a metal's p."}, "notes": ["Our DFT code projects the states on free atoms' orbitals, made orthogonal by Löwdin's method, and our own script averages over energy, so counts and shares are approximate.", "A shell's centre is the mean energy of the middle 80% of its filled states, over all its element's atoms, and its marks are the means around their 10% and 90% points. Its count includes its share of the bonds, so a formally empty shell has one too.", "Energies are from the Fermi level, and states are counted down to −12 eV, or −17 for Ho 5d and Si 3p. A shell may have gaps between its marks, so its centre is a mean and needn't be a level. Weight in a distant band can pull a mark far out, and the centre too.", "Densities of states are of both spins, and are converged to about 5%, except beside narrow peaks and in dips. Those at the Fermi level are averaged over about 0.1 eV, so beside a steep edge they take in its tail.", "The rest of the states lies in shells that aren't named, such as most elements' outer s, or in no orbital, as between the atoms. Most metals' empty p shells aren't projected on, so their neighbours' counts and shares take in part of that weight.", "The d shell of Ho is wide enough to take in part of the neighbours' states, so its weight in the filled states and at the Fermi level can be too high.", "These states are calculated without spin–orbit coupling, which would split Pt 5d.", "The remaining notes are on the crystal's structure and ground state.", "Ho is calculated as trivalent, with its 4f electrons held in the core, so their moment and levels are left out. Its PAW file is pslibrary's, regenerated with an added f projector that was set by agreement with VASP.", "The ground state's values with spin–orbit coupling are our DFT code's without it, plus the changes that VASP finds in r²SCAN, since our DFT code can't add it with our PAW files that hold 4f electrons in the core."], "values": {"filled_shells": {"Ho 5d": {"electrons_per_atom": 2.2, "centre_eV": -3.36, "lower_mark_eV": -7.6, "upper_mark_eV": -0.5}, "Pt 5d": {"electrons_per_atom": 9.0, "centre_eV": -3.97, "lower_mark_eV": -6.0, "upper_mark_eV": -2.0}, "Si 3p": {"electrons_per_atom": 2.9, "centre_eV": -4.49, "lower_mark_eV": -7.2, "upper_mark_eV": -1.0}}, "states_at_the_fermi_level_per_eV_per_atom": 0.36, "mean_states_per_eV_per_atom_in_ranges_from_the_fermi_level": {"−1.5 to 0 eV": 0.39, "−0.3 to 0 eV": 0.31, "0 to 0.3 eV": 0.38, "0 to 1.5 eV": 0.34}, "shares_at_the_fermi_level_percent": {"Ho 5d": 33, "Pt 5d": 23, "Si 3p": 19, "the rest": 26}, "states_at_the_fermi_level_per_eV_per_atom_of_its_element": {"Ho 5d": 0.46, "Pt 5d": 0.16, "Si 3p": 0.26}}, "structure": {"cell": {"a": 7.257, "b": 6.917, "c": 5.489}, "sites": [["Ho", "4c", 0.0262, 0.25, 0.1376], ["Pt", "8d", 0.1815, 0.0507, 0.5908], ["Si", "4c", 0.3792, 0.25, 0.8632]], "relaxed_in": "r²SCAN", "starting_structure": "a calculated one from the Materials Project"}, "ground_state": {"method": "r²SCAN", "program": "our DFT code", "energy_above_hull_meV_per_atom": 0, "magnetic_order_without_4f_moments": "none"}, "notes_on_the_results": {"notes": ["Within 1.5 eV of the Fermi level the density of states, per eV and atom and averaged over about 0.1 eV, is highest (0.55) at the lower end of that range. Within 1.5 eV of the Fermi level it is lowest (0.26) at +0.90 eV."]}, "run_times": {"this_property": ["Our DFT code, r²SCAN single point with density of states (16 atoms, 175 k-points, 1,080-point k-mesh for the density of states): 52 s on 16 vCPUs (AMD EPYC)."]}}